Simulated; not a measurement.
{"formula": "Mg4MnTe4Se", "space_group": "I-4", "property": "electric field gradients and quadrupole couplings", "method": {"name": "r²SCAN+rVV10", "program": "dft", "known_error": "In our tests on 74 crystals, none a known magnet or with a U, 83 quadrupole couplings lay typically 10% from the measured ones, but small ones can be far off, and in four salts with nearly degenerate d orbitals Fe's Mössbauer splittings were mostly 1.6 to 3 times too large."}, "notes": ["The gradients are for atoms at rest. Vzz is the tensor's principal value of largest size. A coupling is the size of eQVzz/h, for the isotope's tabulated quadrupole moment Q (Stone, IAEA, INDC(NDS)-0833, 2021).", "Spin–orbit coupling is left out, which can move the gradients at and beside Te. In our tests it moved some heavy elements' by next to nothing, and Bi's in Bi₂Se₃ by over half.", "The gradients are those of the magnetic state, whose order, uneven filling of the orbitals or slight distortion can give a site a gradient or an asymmetry that the structure's symmetry forbids. Where it makes a site's atoms differ, the largest is given. An NQR line leaves out the hyperfine field of that order, which would split it.", "The remaining notes are on the crystal's structure and ground state.", "Without a U, the gap in r²SCAN+rVV10 of a compound with moments on an open d shell can be several times too narrow.", "With spin–orbit coupling a gap in r²SCAN+rVV10 is usually too narrow, so it needn't be nearer the real one than the gap without.", "r²SCAN+rVV10 can choose the wrong magnetic order, or give one to a crystal that really has none."], "caution": "Some of these results are doubtful; see the notes after them.", "structure": {"cell": {"a": 9.968, "c": 6.315}, "sites": [["Mg", "8g", 0.0946, 0.3089, 0.4828], ["Mn", "2a", 0, 0, 0], ["Te", "8g", 0.0989, 0.7985, 0.7536], ["Se", "2c", 0, 0.5, 0.25]], "relaxed_in": "r²SCAN+rVV10", "starting_structure": "a calculated one, made by putting other elements into a structure from the Materials Project or the Crystallography Open Database and relaxing it with the learned potential PET-OMat"}, "values": {"sites": {"Mg": {"Vzz_1e21_V_per_m2": -0.32, "asymmetry": 0.35, "isotope": "25Mg", "quadrupole_coupling_size_MHz": 1.56, "highest_NQR_line_MHz": 0.458}, "Mn": {"Vzz_1e21_V_per_m2": 0.085, "asymmetry": 0.0, "Vzz_axis": "along c", "isotope": "55Mn", "quadrupole_coupling_size_MHz": 0.682, "highest_NQR_line_MHz": 0.205}, "Te": {"Vzz_1e21_V_per_m2": 2.17, "asymmetry": 0.93}, "Se": {"Vzz_1e21_V_per_m2": -0.55, "asymmetry": 0.0}}}, "ground_state": {"method": "r²SCAN+rVV10", "program": "dft", "energy_above_hull_meV_per_atom": 21, "magnetic_order": "antiferromagnetic"}, "notes_on_the_results": {"notes": ["By Löwdin's projections, Mn's d orbitals hold 5.35 electrons, and dxy + dx²−y² − (dxz + dyz)/2 − dz² is 0.00, with z along the axis of Vzz. These counts move charge from anions to cations, so they compare only between sites with like neighbours, and to about 0.03 electron. A positive imbalance makes Vzz more positive, but uneven p orbitals, which aren't counted, often outweigh it.", "Where the asymmetry is near 1, Vzz's sign and axis say little.", "The remaining notes are on the crystal's structure and ground state.", "The ground state's band edges weren't searched for again with spin–orbit coupling, so its gap with that may be too wide."]}, "run_times": {"this_property": ["r²SCAN+rVV10 single point with electric field gradients (20 atoms, 80 k-points, spin-polarised): 45 s on 16 vCPUs (AMD EPYC).", "r²SCAN+rVV10 single point (20 atoms, 80 k-points, spin-polarised): 73 s on 16 vCPUs (AMD EPYC).", "Together these used 31 vCPU-minutes."]}}